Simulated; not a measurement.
{"material": "AlN with Ca on 8.33% of the cation sites and Zr on 8.33% of the cation sites, as a (0001) film at -2% biaxial strain", "wanted": "its permittivity, stiffness and piezoelectric constants", "series": ["AlN with 4 X on cation sites and 4 Zr on cation sites, in a cell of 48 formula units, as a film at -2% strain: the element X changes", "AlN with 4 Ca on cation sites and 4 X on cation sites, in a cell of 48 formula units, as a film at -2% strain: the element X changes", "AlN with 4 Ca on cation sites and 4 Zr on cation sites, in a cell of 48 formula units, as a film: the strain changes", "AlN with n Ca on cation sites and n Zr on cation sites, in a cell of 48 formula units, as a film at -2% strain: the number n changes"], "method": "Plane-wave PAW DFT in our DFT code, at 0 K, in a neutral periodic cell of 48 formula units, Al40Ca4Zr4N48, with a smooth cutoff centred at 570 eV (510 in HSE06). Structures were searched with the learned potential PET-MAD, and relaxed on the forces of r²SCAN+rVV10. The cations are in one fixed quasi-random arrangement. The film is a bulk cell with no surfaces, whose plane is held at this strain from the same composition's stress-free wurtzite phase (positive is tensile). Its height is free. Values in r²SCAN, PBEsol and LDA are each relaxed again in that functional, on its own lattice. Gaps are between the last filled and the first empty level on four k-points that include Γ, after a search for lower electronic states, and HSE06's are on the r²SCAN+rVV10 structures. Optical permittivities and Born charges are by perturbation theory, on k-points that our DFT code refines. The ions' harmonic response, the stiffness and the Berry phases are by finite differences on the k-point (¼, ¼, ¼).", "definitions": "Permittivities are relative and at fixed strain, stiffnesses are at fixed field, and piezoelectric constants are the proper ones. All are those of one domain, with no part from moving walls, hopping defects or a change of phase. Axis 3 is c, from a cation to the anion that it bonds along c, and the tensors are averaged about it. d33f = e33/C33 and e31f = e31 − e33·C13/C33 are a clamped film's, kt² = e33²/(e33² + ε₀·ε33·C33), and the sound speed is the longitudinal one at open circuit. Stiffnesses are the slopes of the stress in the strained state, and C13 is that of σ3. The effective polar frequency is that at which one vibration with all the Born charges' strength would give the ions' part of the permittivity. The shifts are means along axis 3, for a field or a strain along it, and linearity is tested only there. Coordinations are Hoppe's effective ones.", "known_errors": ["Mean errors of r²SCAN+rVV10 against measurements at room temperature, with marks that were set beforehand: undoped wurtzites' stiffness, 5% on 15 values (mark 10%); undoped wurtzites' piezoelectric constants, 17% on 6 values (mark 20%); undoped wurtzites' static permittivity, 8% on 5 values (mark 15%); AlScN's stiffness, 5% on 14 values (mark 10%) and 8% on 6 changes with doping (mark 50%); AlScN's piezoelectric constants e, 10% on 11 values (mark 20%) and 22% on 2 changes with doping (mark 50%); AlScN's piezoelectric constants d, 13% on 7 values (mark 30%); d33 in wurtzite alloys other than AlScN, 57% on 4 values (mark 30%), which misses; their gain in d33, 37% on 6 changes with doping (mark 50%); AlN alloys' coupling, 36% on 7 values (mark 30%) and 65% on 2 changes with doping (mark 50%), which misses; AlN alloys' sound speed, 6% on 5 values (mark 7%) and 20% on 3 changes with doping (mark 50%); AlN alloys' static permittivity, 19% on 8 values (mark 20%); wurtzites' optical permittivity, 12% on 11 values (mark 10%) and 37% on 5 changes with doping (mark 50%), which misses.", "For AlN and its alloys alone, the sizes were off by these amounts: static permittivity −35 to +15% (9 values); constants e −13 to +24% (14 values); constants d −22 to +28% (9 values); coupling −4 to +94% (7 values); stiffness −16 to +14% (19 values); optical permittivity −6 to −3% (3 values).", "Most alloys' measured values are films' or resonators', and laboratories differ by up to about half, so that error may not all be the method's. Strained films, GaN's piezoelectric constants and hosts other than AlN, GaN and ZnO weren't checked against measurements.", "Against denser k-meshes, in three alloys, the semilocal permittivities, stiffnesses and e33 moved by 0.2% at most, and the shears' e by under 2%.", "In 8 polar cells VASP, along our DFT code's patterns of shifts, differed on average by 12.6% in the ions' part of ε33, 1.2% in e33 and 0.3% in C33.", "In 12 nitride alloys, the standard deviation between two or three quasi-random arrangements was 0 to 8% in e33, 1 to 12% in d33f and 0 to 5% in ε33."], "phases": {"wurtzite": {"static_permittivity_33": {"r²SCAN+rVV10": 10.77, "r²SCAN": 10.82, "PBEsol": 11.51, "LDA": 11.25}, "static_permittivity_11": {"r²SCAN+rVV10": 8.81, "r²SCAN": 8.81, "PBEsol": 9.38, "LDA": 9.22}, "optical_permittivity_33": {"r²SCAN+rVV10": 4.9, "r²SCAN": 4.88, "PBEsol": 5.37, "LDA": 5.29}, "optical_permittivity_11": {"r²SCAN+rVV10": 4.67, "r²SCAN": 4.65, "PBEsol": 5.1, "LDA": 5.03}, "e33_C_per_m2": {"r²SCAN+rVV10": 1.27, "r²SCAN": 1.23, "PBEsol": 1.35, "LDA": 1.42}, "e31_C_per_m2": {"r²SCAN+rVV10": -0.74, "r²SCAN": -0.72, "PBEsol": -0.76, "LDA": -0.79}, "e15_C_per_m2": {"r²SCAN+rVV10": -0.53, "r²SCAN": -0.51, "PBEsol": -0.54, "LDA": -0.57}, "d33f_pm_per_V": {"r²SCAN+rVV10": 3.79, "r²SCAN": 3.66, "PBEsol": 4.34, "LDA": 4.38}, "e31f_C_per_m2": {"r²SCAN+rVV10": -1.2, "r²SCAN": -1.16, "PBEsol": -1.28, "LDA": -1.35}, "thickness_coupling_kt2_percent": {"r²SCAN+rVV10": 4.8, "r²SCAN": 4.5, "PBEsol": 5.4, "LDA": 5.9}, "C33_GPa": {"r²SCAN+rVV10": 336, "r²SCAN": 335, "PBEsol": 311, "LDA": 324}, "C11_GPa": {"r²SCAN+rVV10": 351, "r²SCAN": 351, "PBEsol": 327, "LDA": 341}, "C12_GPa": {"r²SCAN+rVV10": 159, "r²SCAN": 156, "PBEsol": 153, "LDA": 161}, "C13_GPa": {"r²SCAN+rVV10": 122, "r²SCAN": 120, "PBEsol": 120, "LDA": 128}, "C44_GPa": {"r²SCAN+rVV10": 88, "r²SCAN": 89, "PBEsol": 80, "LDA": 83}, "sound_speed_along_c_km_per_s": {"r²SCAN+rVV10": 9.91, "r²SCAN": 9.9, "PBEsol": 9.59, "LDA": 9.7}, "gap_eV": {"r²SCAN+rVV10": 2.63, "r²SCAN": 2.64, "PBEsol": 2.26, "LDA": 2.24, "HSE06": 3.44}, "lattice_constants_A": {"r²SCAN+rVV10": [3.142, 5.127], "r²SCAN": [3.146, 5.134], "PBEsol": [3.149, 5.131], "LDA": [3.125, 5.089]}, "what_explains_them_in_r²SCAN+rVV10": {"c_over_a": 1.632, "mean_u": 0.3795, "least_and_most_buckling_of_a_column_A": [0.29, 0.73], "volume_per_cation_site_A3": 21.92, "density_g_per_cm3": 3.593, "by_element": {"Al": {"coordination": 3.9, "bond_A": 1.885, "bader_charge_e": 2.49, "born_charge_11_33_e": [2.56, 2.7], "shift_against_N_pm_per_MV_per_cm": 0.23, "shift_against_N_pm_per_percent_of_strain": 0.69}, "Ca": {"coordination": 4.0, "bond_A": 2.231, "bader_charge_e": 1.42, "born_charge_11_33_e": [2.2, 2.35], "shift_against_N_pm_per_MV_per_cm": 0.27, "shift_against_N_pm_per_percent_of_strain": 2.41}, "Zr": {"coordination": 4.1, "bond_A": 2.055, "bader_charge_e": 2.29, "born_charge_11_33_e": [3.9, 4.16], "shift_against_N_pm_per_MV_per_cm": 0.36, "shift_against_N_pm_per_percent_of_strain": 1.69}, "N": {"coordination": 3.7, "bond_A": 1.901, "bader_charge_e": -2.39, "born_charge_11_33_e": [-2.65, -2.79]}}, "mean_stress_in_the_plane_GPa": -7.9, "effective_polar_frequency_11_33_per_cm": [632, 561], "ions'_part_of_the_permittivity_33": {"linear": 5.87, "between fields of ±1 MV/cm": 5.87}, "with_the_ions_clamped": {"e33_C_per_m2": -0.59, "C33_GPa": 449}, "ions'_part_of_e33_C_per_m2": {"linear": 1.86, "between strains of ±0.5%": 1.86}}}}, "changes": {"from": "AlN with Ca on 8.33% of the cation sites and Zr on 8.33% of the cation sites, as a (0001) film at 0% biaxial strain", "the wurtzite phase's static permittivity along c": {"r²SCAN+rVV10": -0.52, "r²SCAN": -0.51, "PBEsol": -0.6, "LDA": -0.58, "methods_agree_on_the_sign": "yes"}, "the wurtzite phase's e33, in C/m²": {"r²SCAN+rVV10": -0.46, "r²SCAN": -0.45, "PBEsol": -0.49, "LDA": -0.51, "methods_agree_on_the_sign": "yes"}, "the wurtzite phase's d33 with its plane clamped, in pm/V": {"r²SCAN+rVV10": -2.23, "r²SCAN": -2.16, "PBEsol": -2.66, "LDA": -2.68, "methods_agree_on_the_sign": "yes"}, "the wurtzite phase's thickness coupling kt², in %": {"r²SCAN+rVV10": -4.7, "r²SCAN": -4.4, "PBEsol": -5.3, "LDA": -5.6, "methods_agree_on_the_sign": "yes"}, "the wurtzite phase's C33, in GPa": {"r²SCAN+rVV10": 48, "r²SCAN": 47, "PBEsol": 48, "LDA": 50, "methods_agree_on_the_sign": "yes"}}, "r²SCAN+rVV10_structure_of_the_wurtzite_phase": {"cell_A": [[9.427, 0.0, 0.0], [0.0, 10.886, 0.0], [0.0, 0.0, 10.254]], "fractional_positions": {"Al": "0.0003 0.9995 0.9974; 0.1638 0.2468 0.9951; 0.0006 0.1619 0.2476; 0.1611 0.4061 0.2493; 0.9973 0.9982 0.5004; 0.1581 0.2506 0.4989; 0.9967 0.1647 0.7479; 0.1615 0.4082 0.7486; 0.0073 0.5029 0.9928; 0.1574 0.7559 0.0031; 0.0012 0.6727 0.2546; 0.1602 0.9267 0.2499; 0.9944 0.5020 0.5100; 0.1571 0.7574 0.5015; 0.9984 0.6685 0.7485; 0.1584 0.9180 0.7533; 0.3300 0.9978 0.9941; 0.5005 0.2530 0.0040; 0.3307 0.1731 0.2436; 0.5062 0.4031 0.2466; 0.5047 0.2463 0.4938; 0.3311 0.1576 0.7517; 0.3283 0.4910 0.0163; 0.4994 0.7511 0.9985; 0.5036 0.9298 0.2564; 0.5065 0.7552 0.5083; 0.4982 0.9154 0.7512; 0.8316 0.2528 0.9888; 0.6687 0.1596 0.2557; 0.6719 0.9961 0.5025; 0.8341 0.2457 0.5050; 0.6648 0.1640 0.7410; 0.8372 0.4177 0.7527; 0.6663 0.5019 0.9969; 0.8417 0.7511 0.9918; 0.8390 0.9234 0.2561; 0.6758 0.5000 0.5124; 0.8379 0.7521 0.5092; 0.6739 0.6711 0.7493; 0.8395 0.9152 0.7479", "Ca": "0.3337 0.0121 0.4994; 0.5034 0.3997 0.7573; 0.3289 0.6663 0.7638; 0.6671 0.0053 0.9914", "Zr": "0.3267 0.6730 0.2303; 0.3309 0.4892 0.4819; 0.8421 0.4128 0.2494; 0.6715 0.6774 0.2537", "N": "0.9976 0.0038 0.1845; 0.1589 0.2480 0.1809; 0.9966 0.1643 0.4356; 0.1357 0.4112 0.4303; 0.9981 0.0043 0.6858; 0.1628 0.2437 0.6879; 0.9970 0.1664 0.9352; 0.1686 0.4137 0.9386; 0.0164 0.5107 0.1812; 0.1479 0.7647 0.1877; 0.9956 0.6624 0.4391; 0.1437 0.9107 0.4275; 0.0016 0.4993 0.6947; 0.1428 0.7621 0.6811; 0.0047 0.6645 0.9358; 0.1632 0.9170 0.9432; 0.3321 0.0042 0.1928; 0.5071 0.2410 0.1891; 0.3287 0.2084 0.4206; 0.5284 0.4119 0.4339; 0.3265 0.9932 0.7151; 0.4938 0.2148 0.6688; 0.3342 0.1692 0.9422; 0.4961 0.4219 0.9756; 0.3325 0.4808 0.2108; 0.5039 0.7703 0.1829; 0.3334 0.6798 0.4406; 0.5222 0.9069 0.4341; 0.3119 0.4828 0.6703; 0.5211 0.7571 0.6858; 0.3267 0.6608 0.9964; 0.4769 0.9020 0.9320; 0.6729 0.9992 0.2097; 0.8326 0.2383 0.1805; 0.6726 0.1641 0.4405; 0.8349 0.4141 0.4502; 0.6718 0.9969 0.6942; 0.8339 0.2521 0.6888; 0.6619 0.2001 0.9195; 0.8382 0.4221 0.9455; 0.6624 0.4993 0.1861; 0.8477 0.7589 0.1831; 0.6724 0.6639 0.4520; 0.8359 0.9131 0.4430; 0.6882 0.5101 0.6913; 0.8369 0.7506 0.6913; 0.6684 0.6684 0.9445; 0.8579 0.9057 0.9277"}}, "run_times": ["one phase's search with PET-MAD, and its r²SCAN+rVV10 relaxations in our DFT code, 2 runs (96 atoms): 150 to 359 s each on 4 vCPUs (AMD EPYC).", "one phase's r²SCAN+rVV10 relaxations in our DFT code as a clamped film, with starts and steps from PET-MAD (96 atoms): 109 s on 8 vCPUs (AMD EPYC).", "r²SCAN+rVV10 relaxations and responses to fields and strains, for 1 phase, in our DFT code (96 atoms): 1,493 s on 16 vCPUs (Intel Xeon).", "the phases relaxed again in r²SCAN, in our DFT code, with steps from PET-MAD (96 atoms): 95 s on 8 vCPUs (Intel Xeon).", "r²SCAN relaxations and responses to fields and strains, for 1 phase, in our DFT code (96 atoms): 365 s on 16 vCPUs (AMD EPYC).", "the phases relaxed again in PBEsol, in our DFT code, with steps from PET-MAD (96 atoms): 61 s on 8 vCPUs (AMD EPYC).", "PBEsol relaxations and responses to fields and strains, for 1 phase, in our DFT code (96 atoms): 645 s on 16 vCPUs (AMD EPYC).", "the phases relaxed again in LDA, in our DFT code, with steps from PET-MAD (96 atoms): 90 s on 8 vCPUs (Intel Xeon).", "LDA relaxations and responses to fields and strains, for 1 phase, in our DFT code (96 atoms): 417 s on 16 vCPUs (Intel Xeon).", "HSE06 single points in our DFT code, with a search for lower electronic states (96 atoms): 11 s on one H100."]}